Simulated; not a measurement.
{"formula": "CsLiOsH6", "space_group": "Cm", "property": "band gap", "method": {"name": "HSE06, without phonons or spin–orbit coupling, but for the values that name the coupling", "program": "dft", "known_error": "In our tests on 13 compounds of Ru, Rh or Os without moments, to which it gave under 2.3 eV, HSE06's gap was always wider than the measured one, by 0.35 eV on average."}, "notes": ["HSE06's band edges were sought on its k-mesh, at points where the ground state's bands lie at or near their edges, and where its own levels pointed to a narrower gap. So a place that symmetry doesn't fix is usually taken from those bands, and is only rough.", "The change that spin–orbit coupling makes to the gap is from HSE06 made self-consistent with it.", "Coordinates of k are in the reciprocal axes of the conventional cell."], "structure": {"cell": {"a": 9.789, "b": 3.571, "c": 6.609, "beta": 99.97}, "sites": [["Cs", "2a", 0, 0, 0], ["Li", "2a", 0.3293, 0, 0.4765], ["Os", "2a", 0.6358, 0, 0.5364], ["H", "2a", 0.1327, 0, 0.5718], ["H", "2a", 0.495, 0, 0.3489], ["H", "2a", 0.5007, 0, 0.6567], ["H", "2a", 0.6883, 0, 0.7882], ["H", "2a", 0.7009, 0, 0.3145], ["H", "2a", 0.8072, 0, 0.5957]], "relaxed_in": "r²SCAN", "starting_structure": "a calculated one from the Alexandria database"}, "values": {"band_gap_eV": 2.25, "gap_type": "indirect", "valence_top_at": "zone-boundary point k = (1, 0, −0.5)", "conduction_bottom_at": "near k = (0.14, 0.51, −0.5)", "least_direct_gap_eV": 3.0, "least_direct_gap_at": "Γ", "band_gap_with_spin_orbit_eV": 2.16, "least_direct_gap_with_spin_orbit_eV": 2.88}, "ground_state": {"method": "r²SCAN", "program": "dft", "energy_above_hull_meV_per_atom": 43, "band_gap_eV": 1.12, "band_gap_with_spin_orbit_eV": 1.06, "magnetic_order": "none"}, "run_times": {"this_property": ["HSE06 single point with band energies, 2 runs (9 atoms): 8 s (36 k-points, bands at 2 k-points) and 12 s (162 k-points, bands at 6 k-points) on 16 vCPUs.", "HSE06+SOC single point with band energies (9 atoms, 36 k-points, bands at 2 k-points): 46 s on 16 vCPUs (Intel Xeon).", "Together these used 18 vCPU-minutes."]}}